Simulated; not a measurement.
{"formula": "Mn(SO4)F", "space_group": "C2/c", "property": "lattice thermal conductivity", "of": {"temperature_K": 300}, "method": {"name": "harmonic phonons by finite displacements in r²SCAN+U", "program": "Our DFT code for the forces and phonopy 4.13 for the interpolation, with our own scripts for the force constants and sums", "known_error": "In our tests of r²SCAN, 11 of 136 crystals with a measured structure had an imaginary mode, and in 7 crystals whose lowest mode was at 20i to 73i cm⁻¹, VASP's lay within 9 cm⁻¹ of it."}, "notes": ["The remaining notes are on the crystal's structure and ground state.", "In our tests on oxides, the gap in r²SCAN with a U missed measured ones by 0.5 eV on average, and was about as often too wide as too narrow.", "r²SCAN+U can choose the wrong magnetic order, or give one to a crystal that really has none."], "caution": "Some of these results are doubtful; see the notes after them.", "structure": {"cell": {"a": 7.156, "b": 7.35, "c": 7.096, "beta": 117.62}, "sites": [["Mn", "4c", 0.25, 0.25, 0], ["S", "4e", 0, 0.1359, 0.25], ["O", "8f", 0.1, 0.2652, 0.1608], ["O", "8f", 0.1603, 0.0266, 0.4196], ["F", "4e", 0, 0.6753, 0.25]], "relaxed_in": "r²SCAN+U (U = 1.7 eV on Mn)", "starting_structure": "a calculated one, made by putting other elements into a structure from the Materials Project or the Crystallography Open Database and relaxing it with the learned potential PET-OMat"}, "values": {"conductivity_W_per_m_K": null}, "ground_state": {"method": "r²SCAN+U", "program": "our DFT code", "energy_above_hull_meV_per_atom": 16, "magnetic_order": "antiferromagnetic"}, "notes_on_the_results": {"notes": ["No conductivity was calculated, since the Boltzmann equation needs every phonon to be real.", "With so small a gap the electrons are smeared by 0.15 eV, as a metal's are, which can put some of them across it.", "There are imaginary modes at 2 of the 6 wavevectors that were calculated. The lowest calculated mode is 300i cm⁻¹ at Γ. It has 66% of its kinetic energy on F and 33% on O. F moves furthest. So the crystal, as calculated, would distort at 0 K.", "The remaining notes are on the crystal's structure and ground state.", "The crystal lies 16 meV per atom above another structure of this formula, one built by analogy with a form of FeSO₄F, in space group P-1.", "In rougher runs, whose k-points may differ, another magnetic order lies only 1.8 meV per Mn above the one that is given, and has a gap in r²SCAN+U that is about 0.4 eV wider."]}, "run_times": {"this_property": ["Our DFT code, r²SCAN+U single point, 108 runs (spin-polarised): from 18 s (28 atoms, 128 k-points) to 3.8 min (56 atoms, 64 k-points) on 16 vCPUs, summing to 2.3 h.", "phonopy, phonon spectrum and thermal properties from given force constants (14 atoms): 2 s on 4 vCPUs (AMD EPYC).", "phonopy, phonon density of states from given force constants (14 atoms): 2 s on 4 vCPUs (AMD EPYC).", "Together these used 37 vCPU-hours."]}}